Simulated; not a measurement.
{"formula": "Cs3KRu2O8", "space_group": "P-3m1", "property": "Mössbauer parameters", "of": {"nucleus": "99Ru"}, "method": {"name": "r²SCAN", "program": "dft", "known_error": "In our tests its isomer shifts missed 11 measured ones by 0.06 mm/s on average, of a range of 1.9."}, "notes": ["The parameters are for atoms at rest. Velocities are for the γ ray of 89.4 keV. The coupling is eQVzz, for the excited level's tabulated quadrupole moment Q of +231 mb (Stone, IAEA, INDC(NDS)-0833, 2021).", "The hyperfine field rests on the calculated magnetic order, leaves out its orbital and dipolar parts, which can be as large, and isn't given as a value. In our tests on two oxides, with parallel spins, it was 0.9 and 2.9 times the measured one.", "The isomer shift is against Ru metal, from the density at the nucleus by a straight line that is fitted to the measured shifts of 11 sites. Four of those are complex ions, which we calculated in salts of our own choice. We haven't compared this nucleus's calculated couplings with measured ones.", "The gradients are those of the magnetic state, whose order, uneven filling of the orbitals or slight distortion can give a site a gradient or an asymmetry that the structure's symmetry forbids.", "The gradient at Ru depends on how its open d shell is filled, which spin–orbit coupling, left out here, can change. In our tests on four salts of Fe with nearly degenerate d orbitals, the splittings were mostly 1.6 to 3 times too large.", "The remaining notes are on the crystal's structure and ground state.", "r²SCAN can choose the wrong magnetic order, or give one to a crystal that really has none."], "caution": "The crystal's structure or ground state is in some doubt; see the notes after the results.", "values": {"sites": {"Ru": {"isomer_shift_mm_per_s": 0.45, "quadrupole_coupling_mm_per_s": 0.09, "Vzz_1e21_V_per_m2": 1.22, "asymmetry": 0.02, "Vzz_axis": "along c (towards a neighbouring O)", "contact_hyperfine_field_T": null}}}, "structure": {"cell": {"a": 6.419, "c": 8.386}, "sites": [["Cs", "1a", 0, 0, 0], ["Cs", "2d", "1/3", "2/3", 0.3405], ["K", "1b", 0, 0, 0.5], ["Ru", "2d", "1/3", "2/3", 0.7859], ["O", "2d", "1/3", "2/3", 0.9941], ["O", "6i", 0.1854, 0.8146, 0.7041]], "relaxed_in": "r²SCAN", "starting_structure": "a calculated one from the Alexandria database"}, "ground_state": {"method": "r²SCAN", "program": "dft", "energy_above_hull_meV_per_atom": 1, "magnetic_order": "antiferromagnetic"}, "notes_on_the_results": {"notes": ["At Ru the calculation gives a contact hyperfine field of size 31.0 T.", "By Löwdin's projections, Ru's d orbitals hold 5.99 electrons, and dxy + dx²−y² − (dxz + dyz)/2 − dz² is +0.13, with z along the axis of Vzz. These counts move charge from anions to cations, so they compare only between sites with like neighbours, and to about 0.03 electron. A positive imbalance makes Vzz more positive, but uneven p orbitals, which aren't counted, often outweigh it.", "The remaining notes are on the crystal's structure and ground state.", "Without a U, the gap in r²SCAN of a compound with moments on an open d shell can be several times too narrow.", "The ground state leaves out spin–orbit coupling, which is strong on Ru, and can change or remove the moments, and with them the order and any gap."]}, "run_times": {"this_property": ["r²SCAN single point with electric field gradients (28 atoms, 72 k-points, spin-polarised): 38 s on 16 vCPUs (Intel Xeon).", "r²SCAN single point (28 atoms, 72 k-points, spin-polarised): 21 s on 16 vCPUs (AMD EPYC).", "Together these used 16 vCPU-minutes."]}}